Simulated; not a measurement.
{"formula": "WNiP2", "space_group": "P6_3/mmc", "property": "Seebeck coefficient against doping and temperature", "of": {"carriers": "holes"}, "method": {"name": "Boltzmann equation at a constant relaxation time, on r²SCAN's bands with spin–orbit coupling", "program": "The DFT code and BoltzTraP2 26.3.1", "known_error": "In our tests on six undoped semimetals at 300 K, it had the wrong sign in four, and missed the measured coefficients by 9 to 177 μV/K. In later tests with the DFT code on ScAs and WSi₂, whose bands overlap by over 1 eV, it had the right signs, and missed their small coefficients by up to 7 μV/K. Our only test on a doped crystal whose bands overlap by over 0.1 eV in r²SCAN was Cu₃SbSe₄, which is really a semiconductor, and there it missed measured coefficients by up to 340 μV/K. Our checks add no k-points between the lines that a note describes, so a value can occasionally be off by several times what they show, above all where many bands cross near an edge, as in a supercell."}, "notes": ["Each mass is that of one parabolic band with as many holes and the same conductivity or Seebeck coefficient. Those are of the holes alone, and count the undoped crystal's own among them.", "The values without an axis are for grains of all orientations side by side.", "While one sign of carrier conducts, the coefficient depends on how the relaxation time changes with energy, and not on its length. The second set of values has scattering in proportion to the density of states, which in doped crystals missed measurements by more, nearly always falling short, and sometimes had the wrong sign. Among undoped semimetals it had the measured sign in CoSi, NbP, NbAs, TaAs and ScAs, but on r²SCAN's bands not in Fe₂VAl.", "Doping only moves the Fermi level in the static crystal's bands, which is crude at 10²¹ per cm³. Phonon drag and polarons are left out, and whether the crystal can be so doped or so heated isn't calculated."], "caution": "Some of these results are doubtful; see the notes after them.", "structure": {"cell": {"a": 3.331, "c": 11.174}, "sites": [["W", "2b", 0, 0, 0.25], ["Ni", "2a", 0, 0, 0], ["P", "4f", "1/3", "2/3", 0.1127]], "relaxed_in": "r²SCAN", "starting_structure": "a calculated one from the Materials Project"}, "values": {"net_doping_per_cm3": [1e+18, 1e+19, 1e+20, 1e+21], "seebeck_coefficient_microvolt_per_K": {"300 K": [-2, -2, -2, -3], "600 K": [-5, -5, -5, -5], "900 K": [-7, -7, -7, -4]}, "seebeck_coefficient_with_scattering_by_density_of_states_microvolt_per_K": {"300 K": [3, 3, 3, 4], "600 K": [8, 8, 8, 8], "900 K": [11, 11, 11, 10]}, "seebeck_coefficient_by_axis_microvolt_per_K": {"a": {"300 K": [-7, -7, -8, -9], "600 K": [-15, -15, -15, -16], "900 K": [-22, -22, -22, -19]}, "c": {"300 K": [8, 8, 8, 6], "600 K": [13, 13, 13, 12], "900 K": [19, 19, 19, 20]}}, "conductivity_over_relaxation_time_1e18_per_ohm_m_s": {"300 K": [230, 230, 230, 230], "600 K": [230, 230, 230, 230], "900 K": [230, 230, 230, 230]}, "conductivity_over_relaxation_time_by_axis_1e18_per_ohm_m_s": {"a": {"300 K": [230, 230, 220, 210], "600 K": [220, 220, 220, 210], "900 K": [220, 220, 220, 210]}, "c": {"300 K": [250, 250, 250, 260], "600 K": [250, 250, 250, 260], "900 K": [250, 250, 250, 260]}}, "undoped_seebeck_coefficient_microvolt_per_K": {"300 K": -2, "600 K": -5, "900 K": -7}, "undoped_seebeck_coefficient_with_scattering_by_density_of_states_microvolt_per_K": {"300 K": 3, "600 K": 8, "900 K": 11}, "undoped_seebeck_coefficient_by_axis_microvolt_per_K": {"a": {"300 K": -7, "600 K": -15, "900 K": -22}, "c": {"300 K": 8, "600 K": 13, "900 K": 19}}, "undoped_conductivity_over_relaxation_time_1e18_per_ohm_m_s": {"300 K": 230, "600 K": 230, "900 K": 230}, "undoped_conductivity_over_relaxation_time_by_axis_1e18_per_ohm_m_s": {"a": {"300 K": 230, "600 K": 220, "900 K": 220}, "c": {"300 K": 250, "600 K": 250, "900 K": 250}}, "undoped_carriers_of_each_sign_per_cm3": {"300 K": 1.8e+21, "600 K": 1.9e+21, "900 K": 2e+21}, "fermi_level_below_the_valence_band_top_eV": {"300 K": [0.76, 0.76, 0.77, 0.82], "600 K": [0.77, 0.77, 0.77, 0.82], "900 K": [0.77, 0.77, 0.78, 0.83]}, "conductivity_mass_in_electron_masses": {"300 K": [0.45, 0.45, 0.46, 0.47], "600 K": [0.46, 0.46, 0.47, 0.48], "900 K": [0.48, 0.48, 0.48, 0.5]}, "seebeck_mass_in_electron_masses": {"300 K": [1.1, 1.1, 1.1, 1.1], "600 K": [1.1, 1.1, 1.1, 1.1], "900 K": [1.1, 1.1, 1.1, 1.2]}, "overlap_of_these_bands_eV": 1.09}, "ground_state": {"method": "r²SCAN", "program": "dft", "energy_above_hull_meV_per_atom": 0, "magnetic_order": "none"}, "notes_on_the_results": {"notes": ["The undoped crystal's own electrons and holes change the coefficient by 10 μV/K or more up to 10²¹ per cm³ at 300 K, up to 10²¹ at 600 K and up to 10²¹ at 900 K, and the second set's often at heavier doping and lower temperature too. Those values, of which some even have their sign reversed, hang on the overlap, and on giving electrons and holes the same relaxation time. r²SCAN can close a real gap. HSE06 gives these bands no gap.", "The bands have an overlap of 1.09 eV, against an overlap of 1.05 eV without spin–orbit coupling. A narrow gap or an overlap can change much with the method, and these results with it.", "Within 0.3 eV of their top, the valence bands have maxima at Γ (one valley).", "The sums count the calculated bands' states within 1.2 eV of the band edges, with BoltzTraP2's limit on the Fermi function's argument (fd._FD_XMAX) set to 60. For the second set, our script finds the mean squared velocity at each energy in bins of 0.005 meV, on up to eight randomly shifted k-meshes.", "BoltzTraP2 interpolated the bands from 3,441 k-points that symmetry leaves distinct, and misses further points in and around the overlap by about 1 meV. The crystal's lattice planes lie up to 11.2 Å apart, so each k-point near a band edge was put on a line of 16 across the zone, at right angles to those planes. As a check, the sums were repeated with lines of half as many, and with a Fourier series that is smoother from one line to the next, and on a coarser mesh of the interpolated bands, each time with other random shifts. That changes the given tables of Seebeck coefficients and conductivities by 3% or less, with a coefficient's size taken as at least 86 μV/K and at most 500.", "If the real crystal has a gap, even HSE06 may leave it too narrow or closed, since the structure was relaxed without one, which can move the bonds that set it.", "The undoped values hang on the overlap, and the coefficient above all on the assumption that electrons and holes have the same relaxation time. At 300, 600 and 900 K the two sets disagree even in its sign, so the bands alone don't settle it.", "No doping that was calculated gives the coefficient the carriers' own sign, so they have no power factor.", "The remaining notes are on the crystal's structure and ground state.", "Learned potentials relaxed some other structures of this formula and put them higher, and DFT didn't calculate them, so one may still be lower."]}, "run_times": {"this_property": ["r²SCAN+SOC single point with band energies, 4 runs (8 atoms, 588 k-points): from 13 s (bands at 48 k-points) to 27 s (bands at 250 k-points) on 16 vCPUs (AMD EPYC), summing to 88 s.", "r²SCAN+SOC single point with band energies, 11 runs (8 atoms, 588 k-points): from 78 s to 99 s (both of those: bands at 244 k-points) on 4 vCPUs (Intel Xeon), summing to 16 min.", "BoltzTraP2, band interpolation and Boltzmann transport, 3 runs (8 atoms, 8 bands): from 4.3 min (2,925 irreducible k-points) to 7.5 min (3,441 irreducible k-points) on 16 vCPUs, summing to 17 min.", "BoltzTraP2, band interpolation and Boltzmann transport (8 atoms, 8 bands, 3,441 irreducible k-points): 3.8 min on 4 vCPUs (AMD EPYC).", "BoltzTraP2, band interpolation and search for valleys (8 atoms, 8 bands, 762 irreducible k-points): 55 s on 4 vCPUs (AMD EPYC).", "Together these used 6.3 vCPU-hours."]}}